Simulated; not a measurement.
{"material": "amorphous SiO₂/largely crystalline HfO₂ with an oxide layer of 75% Al and 25% Hg", "family": "dipole layers between amorphous silica and largely crystalline hafnia", "design": {"dopant": "Al", "codopant": "Hg", "share": 25}, "added_cations_1e14_per_cm2": {"Al": 5.44, "Hg": 1.81}, "method": "Learned potentials made this structure. NEP89 quenched the two films, and PET-MAD relaxed them, and then, with every mass set to 25 u, melted the middle of the stack at 5000 K, held it at 3200 K for 4.5 ps, cooled it to 1400 K in 9 ps and then to 100 K, and relaxed it. r²SCAN at 500 eV (PAW, Γ point, dipole correction) then relaxed it for up to 12 steps, towards 0.12 eV/Å. Atoms tagged 0 stayed where the potentials put them, and those tagged 2 moved as one body. The undoped stacks' and crystalline oxides' values were calculated beforehand in the DFT code, with the same PAW files. A threshold shift is the vacuum step of a blank, which is the same stack with a layer of HfO₂, less this stack's.", "check_against_measurements": "This method missed its check: for six elements, differences between mean shifts were 0.32 V off, where 0.25 was allowed and predicting no change gives 0.44. That supports a large change's direction, and not its size. The other quantities are unchecked. Measured with Al alone, in other stacks: +40 mV for each 10¹⁴/cm² (Suarez-Segovia et al., IEEE Electron Device Letters), and +0.12 V for 0.56 nm of its oxide (Zheng et al., IEEE Transactions on Electron Devices, 2022). No measured shift was compared for Hg.", "limits": "There is no silicon channel, gate metal or fixed charge, and the layer was put at the interface by hand. The potentials have no explicit long-range electrostatics. PET-MAD's energies favour large dipoles more than r²SCAN's do, so it probably exaggerates differences between layers. The slab's free faces can set its gap. The melt's height is fixed by an assumed volume for each oxide, which the added thickness mostly repeats.", "note": "This is one small glass. Its step scatters from glass to glass by 0.6 to 1.2 V, depending on the layer, so only the mean of many is a prediction. A state's shares are as the DFT code divides it among the atoms, and another division would give other shares.", "zero_of_the_shifts": "The blank only adds HfO₂ to HfO₂, which should shift nothing, yet its vacuum step lies 0.26 ± 0.05 V from that of the stack with no layer, for an unknown cause. So the zero of these shifts is unsure by about that much, and those from the blank were mostly more negative than the measured ones.", "threshold_shift_of_all_cells_V": {"mean": -0.363, "standard_error": 0.088, "cells": 101, "mean_from_the_stack_with_no_layer": -0.082}, "r2SCAN": {"vacuum_step_hafnia_less_silica_eV": -1.025, "slab_gap_eV": 1.315, "highest_filled_state_shares": {"Si": 0.0, "O": 0.94, "Hf": 0.05, "Hg": 0.0, "Al": 0.01}, "lowest_empty_state_shares": {"Si": 0.02, "O": 0.44, "Hf": 0.01, "Hg": 0.52, "Al": 0.0}, "threshold_shift_V": -0.807, "largest_force_left_eV_per_angstrom": 0.172, "dopants": {"Al": {"effective_coordination_number": 4.16, "oxygen_bond_angstrom": 1.791, "share_of_its_oxygens_on_Si": 0.4, "share_of_its_oxygens_on_Hf": 0.6}, "Hg": {"effective_coordination_number": 3.49, "oxygen_bond_angstrom": 2.215, "share_of_its_oxygens_on_Si": 0.71, "share_of_its_oxygens_on_Hf": 0.57}}, "Si_O_Si_bridges": 39, "oxygens_on_one_Si": 18, "O_O_bonds": 0}, "structure_from_the_learned_potentials": {"cell_angstrom": [10.5, 10.5, 29.0], "elements": "Si O O O O Si O Si O O O O O O O O Si O O O O Si Si O Si Si Si Si O O O O O O O O O Si O O O Si Si O O O Si O Si Si Si Si O O Si O O O O O O O Si Si O O Si Si O Si O O Hf O O O Hf O O Hf O Hf Hf Hf O O O Hf Hf Hf O O O O O O O O O O O Hf O Hf Hf O O O Hf Hf O Hf O Hf O O O O O Hf Hf O O O O O Hf O O O O Hf Hf O Hf O O O O O O O Hf Hf O O O Hg Al O Al O O O O O Al Al Al O Hg O Al", "tags": "1111100110011010000000000111011101111111110010011001101101101011000000012121111111212112121212121221222211211111112122222122211122122111222212221111111111111111111", "positions_angstrom": [[1.277, 9.568, 11.621], [5.733, 3.434, 11.036], [7.849, 10.245, 13.051], [1.193, 7.978, 11.323], [4.075, 0.057, 10.552], [8.188, 0.898, 6.998], [1.486, 5.811, 5.349], [4.015, 0.094, 12.201], [0.318, 5.626, 12.208], [5.612, 6.841, 7.346], [10.018, 4.666, 8.608], [8.305, 3.62, 10.308], [7.252, 5.508, 14.738], [2.063, 1.444, 7.969], [8.691, 9.196, 10.623], [3.98, 1.221, 6.02], [5.26, 0.381, 6.591], [0.76, 6.857, 7.664], [5.217, 0.581, 8.192], [10.128, 4.132, 6.102], [8.543, 2.496, 7.325], [6.962, 6.324, 8.144], [1.515, 7.2, 6.258], [6.756, 0.891, 6.186], [4.861, 9.972, 9.3], [1.544, 6.399, 11.424], [9.496, 2.504, 10.502], [7.374, 0.972, 14.085], [9.312, 0.175, 6.024], [6.805, 2.273, 13.362], [7.04, 5.401, 12.085], [2.844, 6.133, 12.306], [3.102, 7.544, 6.472], [10.396, 9.996, 12.397], [4.144, 1.619, 12.677], [2.502, 10.014, 12.546], [6.246, 9.383, 9.892], [0.145, 4.064, 12.733], [1.374, 10.386, 10.225], [10.329, 1.787, 9.267], [6.598, 5.492, 9.493], [4.953, 6.294, 17.264], [1.259, 4.335, 6.062], [4.125, 8.691, 8.607], [1.594, 5.772, 9.921], [7.865, 5.227, 7.279], [2.407, 1.551, 6.339], [5.286, 6.966, 13.564], [6.202, 5.599, 13.498], [0.943, 5.465, 8.485], [9.067, 4.085, 7.357], [7.72, 9.162, 9.314], [8.768, 1.414, 14.85], [0.387, 9.993, 7.888], [8.889, 10.291, 11.825], [0.95, 8.583, 19.534], [1.448, 0.438, 5.643], [8.76, 1.27, 11.226], [4.969, 4.461, 13.581], [7.754, 7.709, 8.577], [0.174, 3.132, 11.413], [8.077, 10.421, 8.343], [6.918, 4.443, 10.715], [1.451, 3.475, 15.334], [0.643, 8.482, 5.706], [5.111, 9.277, 6.267], [0.287, 9.986, 6.265], [4.492, 8.036, 7.15], [2.027, 2.975, 5.605], [0.948, 0.635, 8.889], [1.867, 4.512, 7.566], [1.422, 3.63, 13.677], [8.487, 9.631, 22.112], [4.268, 4.925, 17.74], [4.606, 9.624, 23.599], [5.939, 5.694, 19.918], [9.802, 4.431, 19.4], [1.773, 10.149, 15.783], [8.888, 9.65, 19.973], [0.775, 6.51, 16.566], [7.139, 8.316, 15.066], [2.756, 7.898, 19.292], [0.652, 0.87, 23.21], [10.239, 1.206, 19.486], [7.372, 0.882, 21.829], [0.382, 5.962, 18.474], [9.836, 7.94, 17.061], [5.903, 0.877, 23.223], [3.338, 5.942, 14.228], [3.244, 6.115, 22.118], [3.453, 9.682, 19.978], [1.797, 9.617, 23.637], [8.635, 6.3, 19.977], [4.606, 6.119, 23.6], [3.156, 6.06, 20.04], [1.798, 6.114, 23.637], [6.284, 0.479, 17.804], [7.051, 6.131, 23.651], [1.801, 2.616, 23.636], [7.073, 2.921, 16.19], [4.656, 4.374, 21.635], [0.654, 7.868, 23.214], [4.652, 0.872, 21.638], [0.653, 4.367, 23.213], [8.634, 3.904, 15.405], [2.036, 4.985, 15.681], [4.609, 2.626, 23.592], [8.699, 4.101, 17.766], [7.458, 2.505, 18.043], [9.716, 7.875, 19.174], [4.734, 7.588, 18.34], [4.735, 0.776, 19.455], [9.555, 5.837, 15.704], [6.335, 7.54, 19.659], [9.899, 0.882, 21.626], [3.515, 2.5, 20.019], [9.903, 7.876, 21.63], [4.656, 7.867, 21.64], [9.856, 9.631, 23.584], [5.903, 4.377, 23.225], [8.489, 6.13, 22.118], [2.273, 7.817, 17.32], [7.374, 7.879, 21.833], [7.052, 2.628, 23.645], [7.049, 9.628, 23.642], [6.567, 6.199, 17.307], [4.523, 4.275, 19.566], [7.655, 8.31, 18.214], [2.125, 0.867, 21.822], [9.858, 6.125, 23.591], [8.602, 2.694, 19.989], [8.487, 2.631, 22.114], [3.242, 9.618, 22.12], [6.17, 9.709, 19.898], [7.989, 7.113, 16.273], [1.068, 0.686, 18.199], [9.901, 4.379, 21.629], [2.13, 7.866, 21.828], [7.374, 4.384, 21.834], [2.126, 4.367, 21.823], [0.592, 2.99, 19.43], [9.86, 2.627, 23.586], [5.905, 7.874, 23.227], [3.242, 2.619, 22.115], [8.705, 0.875, 18.151], [4.335, 6.623, 15.838], [3.874, 0.641, 17.501], [8.956, 7.218, 13.016], [5.222, 0.12, 16.414], [6.251, 0.302, 15.029], [5.329, 2.872, 12.649], [2.391, 2.326, 15.896], [5.828, 2.677, 19.182], [5.054, 9.579, 12.85], [9.267, 3.958, 13.504], [10.486, 3.265, 15.934], [2.227, 0.96, 16.963], [2.744, 8.653, 15.804], [7.558, 10.048, 18.745], [1.988, 7.403, 14.801], [10.422, 0.344, 15.243], [4.413, 9.222, 15.598], [5.61, 8.711, 14.241]]}, "structure_after_r2SCAN": {"cell_angstrom": [10.5, 10.5, 29.0], "elements": "Si O O O O Si O Si O O O O O O O O Si O O O O Si Si O Si Si Si Si O O O O O O O O O Si O O O Si Si O O O Si O Si Si Si Si O O Si O O O O O O O Si Si O O Si Si O Si O O Hf O O O Hf O O Hf O Hf Hf Hf O O O Hf Hf Hf O O O O O O O O O O O Hf O Hf Hf O O O Hf Hf O Hf O Hf O O O O O Hf Hf O O O O O Hf O O O O Hf Hf O Hf O O O O O O O Hf Hf O O O Hg Al O Al O O O O O Al Al Al O Hg O Al", "tags": "1111100110011010000000000111011101111111110010011001101101101011000000012121111111212112121212121221222211211111112122222122211122122111222212221111111111111111111", "positions_angstrom": [[1.324, 9.543, 11.614], [5.79, 3.356, 11.014], [7.891, 10.151, 12.967], [1.266, 7.957, 11.302], [4.073, 0.05, 10.553], [8.188, 0.898, 6.998], [1.486, 5.811, 5.349], [4.061, 0.024, 12.199], [0.415, 5.622, 12.271], [5.612, 6.841, 7.346], [10.018, 4.666, 8.608], [8.339, 3.566, 10.267], [7.386, 5.291, 14.516], [2.063, 1.444, 7.969], [8.735, 9.18, 10.58], [3.98, 1.221, 6.02], [5.26, 0.381, 6.591], [0.76, 6.857, 7.664], [5.217, 0.581, 8.192], [10.128, 4.132, 6.102], [8.543, 2.496, 7.325], [6.962, 6.324, 8.144], [1.515, 7.2, 6.258], [6.756, 0.891, 6.186], [4.861, 9.972, 9.3], [1.639, 6.398, 11.393], [9.553, 2.485, 10.46], [7.478, 0.865, 14.023], [9.312, 0.175, 6.024], [6.884, 2.18, 13.344], [7.12, 5.359, 11.987], [2.959, 6.054, 12.199], [3.102, 7.544, 6.472], [10.437, 9.882, 12.414], [4.203, 1.536, 12.709], [2.545, 9.962, 12.55], [6.257, 9.396, 9.892], [0.323, 3.963, 12.665], [1.358, 10.406, 10.247], [10.313, 1.774, 9.207], [6.591, 5.446, 9.462], [5.114, 6.076, 17.134], [1.259, 4.335, 6.062], [4.125, 8.691, 8.607], [1.585, 5.739, 9.926], [7.865, 5.227, 7.279], [2.407, 1.551, 6.339], [5.409, 6.89, 13.494], [6.223, 5.49, 13.388], [0.943, 5.465, 8.485], [9.067, 4.085, 7.357], [7.723, 9.163, 9.298], [8.9, 1.302, 14.74], [0.387, 9.993, 7.888], [8.971, 10.243, 11.784], [1.126, 8.386, 19.45], [1.448, 0.438, 5.643], [8.916, 1.263, 11.288], [5.027, 4.359, 13.488], [7.754, 7.709, 8.577], [0.288, 3.16, 11.279], [8.077, 10.421, 8.343], [6.946, 4.372, 10.632], [1.61, 3.345, 15.233], [0.643, 8.482, 5.706], [5.111, 9.277, 6.267], [0.287, 9.986, 6.265], [4.492, 8.036, 7.15], [2.027, 2.975, 5.605], [0.948, 0.635, 8.889], [1.867, 4.512, 7.566], [1.613, 3.52, 13.559], [8.735, 9.409, 22.012], [4.465, 4.701, 17.634], [4.854, 9.402, 23.498], [6.198, 5.543, 19.772], [10.041, 4.197, 19.299], [1.956, 10.062, 15.635], [9.087, 9.444, 19.878], [0.926, 6.419, 16.522], [7.39, 8.113, 14.884], [2.904, 7.695, 19.18], [0.9, 0.648, 23.109], [10.454, 0.975, 19.383], [7.62, 0.66, 21.729], [0.652, 5.716, 18.332], [9.98, 7.796, 17.089], [6.151, 0.655, 23.122], [3.4, 5.844, 14.152], [3.492, 5.893, 22.018], [3.694, 9.422, 19.856], [2.045, 9.395, 23.536], [9.003, 5.972, 19.912], [4.854, 5.897, 23.5], [3.407, 5.873, 19.935], [2.046, 5.893, 23.537], [6.467, 0.249, 17.715], [7.299, 5.909, 23.55], [2.049, 2.394, 23.536], [7.198, 2.709, 16.135], [4.904, 4.153, 21.535], [0.902, 7.646, 23.113], [4.9, 0.65, 21.537], [0.901, 4.146, 23.112], [8.736, 3.696, 15.408], [2.106, 4.882, 15.573], [4.857, 2.405, 23.492], [8.924, 3.872, 17.604], [7.665, 2.274, 17.989], [9.886, 7.658, 19.21], [4.895, 7.375, 18.202], [4.91, 0.611, 19.377], [9.646, 5.782, 15.58], [6.263, 7.452, 19.725], [10.147, 0.66, 21.525], [3.738, 2.297, 19.908], [10.151, 7.654, 21.53], [4.904, 7.645, 21.54], [10.104, 9.409, 23.483], [6.151, 4.155, 23.124], [8.737, 5.909, 22.018], [2.414, 7.704, 17.195], [7.622, 7.657, 21.732], [7.3, 2.406, 23.544], [7.297, 9.407, 23.542], [6.714, 5.944, 17.0], [4.753, 4.086, 19.471], [7.727, 8.051, 18.236], [2.373, 0.645, 21.721], [10.106, 5.904, 23.491], [8.831, 2.483, 19.848], [8.735, 2.41, 22.014], [3.49, 9.396, 22.019], [6.381, 9.603, 19.872], [8.136, 7.067, 16.314], [1.247, 0.48, 18.055], [10.149, 4.157, 21.529], [2.378, 7.644, 21.728], [7.622, 4.162, 21.734], [2.374, 4.145, 21.723], [0.825, 2.748, 19.346], [10.108, 2.405, 23.485], [6.153, 7.653, 23.127], [3.49, 2.397, 22.014], [8.886, 0.63, 18.051], [4.408, 6.42, 15.746], [4.041, 0.506, 17.399], [9.029, 6.346, 13.299], [5.374, -0.045, 16.354], [6.4, 0.091, 14.952], [5.403, 2.759, 12.617], [2.581, 2.238, 15.812], [6.048, 2.478, 19.104], [5.105, 9.481, 12.797], [9.441, 3.88, 13.442], [10.631, 3.075, 15.757], [2.408, 0.844, 16.851], [2.892, 8.548, 15.692], [7.732, 9.834, 18.69], [2.111, 7.329, 14.668], [10.57, 0.236, 15.176], [4.594, 9.039, 15.544], [5.791, 8.646, 14.158]]}, "run_times": ["melt and quench of 2 cells with the learned potential PET-MAD, 64 runs (163 atoms): 2,232 to 5,127 s each on 4 vCPUs (AMD EPYC, Intel Xeon).", "r²SCAN relaxation, 123 runs (163 atoms): 96 to 1,731 s each on 16 vCPUs (AMD EPYC, Intel Xeon).", "HSE06 single point, 3 runs (163 atoms): 412 to 767 s each on 16 vCPUs (AMD EPYC, Intel Xeon)."]}